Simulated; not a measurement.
{"formula": "ZnSnAsP", "space_group": "I2_12_12_1", "property": "point defect", "of": {"defect": "Zn vacancy"}, "method": {"name": "HSE06 supercell at one k-point, with the atoms held where r²SCAN left them after a search in PBEsol, and corrected for its size", "program": "VASP 6.6.1, with our DFT code for the band gap and the permittivities, and pydefect 0.10.1 for the correction", "known_error": "This sort of defect wasn't checked systematically, but donors' levels deeper than 0.1 eV were 0.3 eV from measured ones on average, and anion vacancies' 0.5 eV."}, "notes": ["Charges from +2 to −2 were calculated, in a supercell of 48 atoms whose images lie 10.8 Å apart. There, at one mean-value k-point, away from Γ, VASP relaxed 21 defect structures with PBEsol, and then, with r²SCAN, the best at each charge that the defect held. A relaxation stops, often at its first step in the second functional, once it is predicted to gain under 4 meV more in the first or 8 meV in the second, and that gain is counted. One that runs out of steps may have up to 50 meV left. The size correction (after Kumagai and Oba) uses a static permittivity of 14.1 to 14.3 by axis."], "caution": "Some of these results are doubtful; see the notes after them.", "structure": {"cell": {"a": 5.737, "b": 5.766, "c": 11.557}, "sites": [["Zn", "4c", 0, 0.25, 0.1164], ["Sn", "4c", 0, 0.25, 0.6236], ["As", "4a", 0.779, 0, 0.25], ["P", "4b", 0.25, 0.0169, 0]], "relaxed_in": "r²SCAN", "starting_structure": "a calculated one, made by putting other elements into a structure from the Materials Project or the Crystallography Open Database and relaxing it with the learned potential PET-OMat"}, "values": {"host_band_gap_eV": 1.14, "stable_charges": null, "transition_levels": [{"charges": "+2/+1", "above_valence_band_eV": null, "below_conduction_band_eV": null}, {"charges": "+1/-2", "above_valence_band_eV": null, "below_conduction_band_eV": null}]}, "ground_state": {"method": "r²SCAN", "program": "our DFT code", "energy_above_hull_meV_per_atom": 5, "magnetic_order": "none"}, "notes_on_the_results": {"notes": ["VASP then ran HSE06 on four of the defect's structures and on the perfect cell, with the atoms held. Those are the states that were stable in r²SCAN or might become so, and the hybrid hasn't tested any other charge. The valence-band top is the perfect cell's highest level, moved by r²SCAN's step from its k-point to the true top, and the gap of 1.1 eV is HSE06's by our DFT code. These values leave out spin–orbit coupling, which narrows the ground state's gap by 0.06 eV.", "A carrier that is widely spread in r²SCAN isn't shown to be localised in the hybrid. In so small a cell its exchange with itself and the size correction then make its level too deep, so that isn't settled.", "The study in r²SCAN doesn't give +2 as a stable charge. In the hybrid, our test of the orbitals doesn't show the last carriers there to be the band's own. They may still lie largely on the host's atoms, so that charge is less sure.", "As the Fermi level rises through the gap, the defect's charge seems to go from +2 to +1, then −2. (+2/+1) isn't settled, and came out 0.26 eV above the valence-band top and 0.88 eV below the conduction-band bottom. (+1/−2) isn't settled, and came out 0.43 eV above the valence-band top and 0.71 eV below the conduction-band bottom. It takes more than one electron at once (negative U), and there the charge 0 lies 0.06 eV higher and −1 lies 0.35 eV higher by a hydrogen-like estimate.", "Counting from the valence-band top, the study from r²SCAN's energies, in the same gap, has (+1/0) at 0.24 eV; (0/−2) at 0.38 eV.", "At a charge of −2, its 2 nearest P (at first 2.38 Å away) move about 0.15 Å inwards, and its 2 nearest As (at first 2.46 Å away) move about 0.25 Å inwards. At a charge of +1, with one unpaired electron and 41% of the atoms' spin on two Sn, one As atom nearby moves 2.2 Å, into the empty site, and then has 2 P at 2.43 Å and 1 As at 2.55 Å. At a charge of +2, one As atom nearby moves 2.3 Å, into the empty site, and then has 2 P at 2.41 Å and 1 As at 2.52 Å.", "At a charge of 0 or above, the vacancy's holes can bond the anions around it in many ways. So further starting structures brought those anions together, or moved one towards the empty site. The most promising new structures, if any, were also relaxed in r²SCAN, and count where it finds them clearly lower. A still lower one isn't ruled out. That near the valence-band top, and at so high a charge, (+2/+1) may not lie in the gap at all, given the error of the correction for the cell's size.", "At a charge of +1 and +2 it has in effect become As on Zn's site beside a vacancy of As. No barrier to that change was calculated, so a plain vacancy may persist, with other levels. Only the nearest neighbours are listed, so longer bonds may be left out.", "The study in r²SCAN has these doubts, which the hybrid hasn't tested. With the Fermi level at the valence-band top, Sn on Zn's site and a distant vacancy of Sn together cost 0.6 eV less, so there this vacancy may turn into such a pair.", "The remaining notes are on the crystal's structure and ground state.", "At its size, the gap in r²SCAN is typically 20 to 40% too narrow, by our tests, and can be under half the real one."]}, "run_times": {"this_property": ["Our DFT code, r²SCAN single point (8 atoms, 48 k-points): 7 s on 4 vCPUs (AMD EPYC).", "Our DFT code, HSE06 single point with band energies (8 atoms, 75 k-points, bands at 1 k-point): 56 s on 16 vCPUs (AMD EPYC).", "Our DFT code, r²SCAN single point with band energies (8 atoms, 5×5×5 k-mesh, bands at 4 k-points): 12 s on 4 vCPUs (AMD EPYC).", "Our DFT code, r²SCAN DFPT Γ-point phonons, permittivity and Born charges with their ground state (8 atoms, 200 k-points, further k-points of its own for the field's response): 6.9 min on 16 vCPUs (AMD EPYC).", "pydefect, finite-size charge corrections, 18 runs: 2 to 3 s each on 4 vCPUs, summing to 41 s.", "Its runs, timed or not, include those on the perfect crystal, and the semilocal search for the defect's structures."]}}